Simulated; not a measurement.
{"subject": "A step of wet etching: the Zr–O bond of Zr(OH)₃–OZr(OH)₃, attacked in water by HF₂⁻ with NH₄⁺, with 3 further water molecules", "context": "The cluster is a free molecule that stands for one site of ZrO₂, with no lattice to hold it. A metal starts with at most four neighbours here, fewer than it has in many solids, and so may react far more easily than its film. Its levels include its uptake of water, which is taken to be fast, so they aren't like for like with a nonmetal's. It can take up only the case's own few waters, which it shares with any second metal, so it may still have too few. The etchant is met in buffered HF. Clusters and etchants are crossed systematically, so this needn't be a workable etch, and one step's rate isn't a film's etch rate.", "cluster_smiles": "[OH][Zr]([OH])([OH])[O:2][Zr:1]([OH])([OH])[OH]", "etchant_smiles": "[F-:3].F.[NH4+]", "numbered_atoms": "1 is the centre, 2 leaves it, and 3 or an atom like it attacks. Protons on N, O, S and halogens are free to move, so the names are of the starting forms.", "total_charge": 0, "method": {"search": "A learned potential (OrbMol-v2), with a correction for the solvent that we fitted to DFT, searched at random for the complexes, intermediates and saddles, with protons passing directly or by way of the other molecules. It kept only paths on which the named etchant breaks the named bond, though a water may bind the centre too, and which leave the cluster's other bonds whole. So an attack by another of the molecules, on another bond or on a capping group may be faster. It also left out structures with a further bridge to a metal, which can be much lower. Most of that search ran on a quicker network that we taught to copy the potential, which then refined the lowest. A second search tried more of the waters on each metal, and other ways of sharing them and their protons, at the minima and saddles of the likelier paths, and a third did so again at those that then seemed to decide the barrier. DFT converged those that seemed clearly lower, and ωB97M-V chose among them. B3LYP-D4 binds each of a metal's ligands about 10 kJ/mol more weakly than ωB97M-V. That, and its liking for H₃O⁺, were then allowed for in choosing those forms, the paths and the side wells. All structures are closed shells, so no path by way of radicals, or of the solid's own electrons and holes, was searched.", "structures_and_vibrations": "B3LYP-D4 in PySCF, in a C-PCM continuum of water with SMD's radii (but at least 2 Å for metals), then converged the lowest candidates, followed each saddle downhill to both its ends by relaxations in short steps, and gave the vibrations, by differences of its forces. Its basis is def2-SVP on H to F, and def2-TZVP on heavier atoms without the main groups' f functions, with diffuse functions on N, chalcogens and halogens. Every structure, vibration and energy here is from DFT or beyond. ", "energies": "Final energies are single points by PySCF, in the def2-TZVPD basis with density fitting, in SMD's continuum of water at 25 °C, with SMD18's radii for Br and I and at least 2 Å for each metal. Elements past Kr have def2's scalar-relativistic core potentials, and there is no other relativity, no spin–orbit coupling and no counterpoise correction. The second continuum is C-PCM, with 1.2 times the van der Waals radii (1.32 Å for H, and at least 2.4 Å for metals) and no surface tensions. The values in a vacuum are on the same structures. There most ions with two or more negative charges don't bind their last electrons, which only the basis holds in. CCSD(T) is a composite estimate of its basis limit in a vacuum, with ωB97M-V's solvation energy added: Hartree–Fock in quadruple zeta, MP2's correlation extrapolated from triple and quadruple zeta (both by PySCF), and Psi4's DLPNO-CCSD(T) less its local MP2 in triple zeta, with its normal cut-offs, but for a tight one on pairs and looser ones on triples. The bases are jun-cc-pV(n+d)Z for H, B to F and Al to Cl, cc-pwCVnZ for the d block, and aug-cc-pwCVnZ less its highest diffuse shell for the heavier p block, with core potentials from Cu on. The d block's outer cores and the heavier p block's d shells are correlated, and other cores are frozen. On 14 small reactions of ours, the local approximation was 0.014 eV (0.6% of their mean size) from canonical CCSD(T) on average, and at most 0.04 eV (3%), and bound every complex a little too weakly.", "charges_and_bond_orders": "Charges, Wiberg's bond orders (both in intrinsic atomic orbitals) and frontier levels are ωB97M-V's in SMD. Atoms are numbered by their lines in that point's own structure, and angles are in degrees.", "free_energies": "A free energy adds to each method's energy the zero-point and thermal terms of a rigid rotor and harmonic oscillator, with Grimme's free-rotor entropy for soft modes, at 1 mol/L. Each state is the lowest arrangement that was found for it, with no symmetry number or entropy of conformers, so values are for one bond. Changes of conformer and of hydrogen bonds, the moves of protons away from an intermediate's centre or within the reactants' and products' complexes, and a metal's uptake of water are all taken to be fast.", "barriers_and_rates": "The barrier is the largest rise in free energy along the path, from the separate reactants, their complex, or any intermediate that is reached before that rise's top. B3LYP-D4, with estimated thermal terms, judges which minima off the path are so reached. But where such a minimum seemed deep enough to raise the barrier, and its way in lay within about 30 kJ/mol of that top, ωB97M-V at 25 °C settles it for all methods. Every method's barrier is along the path that is lowest by ωB97M-V, which needn't be its own lowest. Rates are Eyring's, with no tunnelling or recrossing. The continuum is that of pure water at 25 °C at every temperature, which is a rough stand-in for a hot or concentrated bath, and its own entropy is counted in the energy. Bringing molecules together costs a gas's entropy here, so a barrier from the separate reactants probably grows too fast with temperature, by roughly 15 kJ/mol in 100 K, and these rates give no reliable activation energy."}, "known_errors": "These calculations missed their check against measurements, in every method. On 31 measured rates of molecules in water, ωB97M-V's barriers are 13 kJ/mol (17%) off on average, which is over a hundredfold in rate. It orders 49 of 53 clearly different pairs of molecules' rates rightly, but its differences are about as far off as the measured ones are large. Against 19 etch rates of Si, Ge and their compounds, each taken as one site's barrier, it's 27 kJ/mol (30%) off, and orders only 16 of 21 clear pairs rightly, so it doesn't predict selectivities. Its 22 activation energies are 30 kJ/mol (51%) too low on average. No molecule tested an oxidation, fluoride's attack on Si, or any bond of Si or Ge but Si–O, and nothing tested HfO₂, ZrO₂, a low-k film or any III–V compound but AlN. For metals, ωB97M-V's barriers are 15 kJ/mol (29%) too low on average for eight exchanges on dissolved Al and Ga. Against nine etch rates of metals' oxides they are 44 (54%) too low, and order only 8 of 14 clear pairs rightly. In our own tests, three new searches in place of the one, with an earlier and less thorough way of following them up, moved 102 barriers by 4 kJ/mol (6%) on average, 13 of them by over 10, and by at most 26. Converging and vibrating the structures again in a triple-zeta basis on every atom moved 21 smaller cases' barriers by 1.2 kJ/mol (1.4%) on average, and by at most 4. The forces leave out the grid's response. Adding it, on a finer grid, moved 34 structures' free energies by 0.3 kJ/mol on average (0.4% of a typical barrier), and by at most 3.", "separate_reactants": {"about": "The zero of every level is the cluster alone at 1 mol/L, and the etchant together with its waters at 1 mol/L, each in the continuum. That leaves out the coming together of HF₂⁻ and NH₄⁺ from a dilute bath, whose free energy is +11 kJ/mol by ωB97M-V at 1 mol/L, from three waters round each. Its metal has taken up no more water there, so the other levels include any that it then binds.", "cluster": {"centre": "Zr6", "centre's_charge": 1.84, "centre's_neighbours": [{"atoms": "Zr6–O5", "group": "O(Zr), which leaves", "length_ang": 1.965, "bond_order": 0.93, "charge": -0.84, "hydrogen_bonds_accepted": 0}, {"atoms": "Zr6–O7", "group": "OH", "length_ang": 2.01, "bond_order": 0.8, "charge": -0.86, "hydrogen_bonds_accepted": 1, "angle_from_the_leaving_atom": 103}, {"atoms": "Zr6–O8", "group": "OH", "length_ang": 1.994, "bond_order": 0.86, "charge": -0.87, "hydrogen_bonds_accepted": 0, "angle_from_the_leaving_atom": 111}, {"atoms": "Zr6–O9", "group": "OH", "length_ang": 1.986, "bond_order": 0.89, "charge": -0.86, "hydrogen_bonds_accepted": 0, "angle_from_the_leaving_atom": 114}], "highest_filled_eV": -10.892, "lowest_empty_eV": 0.507}, "etchant_with_its_waters": {"molecules": "HF₂⁻ + NH₄⁺ + 3 H₂O", "highest_filled_eV": -11.541}}, "mechanism": "binding first: the metal takes a new group, beside its waters or in place of one, and the bond breaks afterwards", "lowest_path_found": [{"point": "the reactants' complex", "molecules": "Zr₂H₁₃O₁₀⁺ + 2 F⁻ + NH₄⁺", "free_energy_at_25_C_kJ_per_mol": {"ωB97M-V": -66.0, "PBE0-D3(BJ)": -51.0, "r²SCAN-D4": -69.0, "LC-ωPBE-D3(BJ)": -65.6, "ωB97M-V in C-PCM": -99.0}, "energy_without_thermal_terms_by_ωB97M-V_kJ_per_mol": -155.0, "centre": "Zr6", "centre's_charge": 1.78, "centre's_neighbours": [{"atoms": "Zr6–O5", "group": "O(Zr), which leaves", "length_ang": 1.98, "bond_order": 0.88, "charge": -0.82, "hydrogen_bonds_accepted": 0}, {"atoms": "Zr6–O7", "group": "OH₂", "length_ang": 2.292, "bond_order": 0.33, "charge": -0.73, "hydrogen_bonds_accepted": 0, "angle_from_the_leaving_atom": 86}, {"atoms": "Zr6–O8", "group": "OH", "length_ang": 2.032, "bond_order": 0.77, "charge": -0.84, "hydrogen_bonds_accepted": 1, "angle_from_the_leaving_atom": 98}, {"atoms": "Zr6–O9", "group": "OH", "length_ang": 2.024, "bond_order": 0.81, "charge": -0.89, "hydrogen_bonds_accepted": 0, "angle_from_the_leaving_atom": 127}, {"atoms": "Zr6–O15", "group": "OH", "length_ang": 2.043, "bond_order": 0.72, "charge": -0.88, "hydrogen_bonds_accepted": 1, "angle_from_the_leaving_atom": 106}]}, {"point": "saddle 1", "what": "Between the two ends of its descents, Zr6–F11 forms.", "unstable_mode_per_cm": "119i", "that_mode_mostly_changes": ["Zr6–F11"], "free_energy_at_25_C_kJ_per_mol": {"ωB97M-V": -55.5, "PBE0-D3(BJ)": -37.4, "r²SCAN-D4": -58.1, "LC-ωPBE-D3(BJ)": -52.1, "ωB97M-V in C-PCM": -92.7}, "energy_without_thermal_terms_by_ωB97M-V_kJ_per_mol": -145.5, "centre": "Zr6", "centre's_charge": 1.76, "centre's_neighbours": [{"atoms": "Zr6–O5", "group": "O(Zr), which leaves", "length_ang": 1.907, "bond_order": 1.13, "charge": -0.81, "hydrogen_bonds_accepted": 0}, {"atoms": "Zr6–O7", "group": "OH₂", "length_ang": 2.239, "bond_order": 0.38, "charge": -0.73, "hydrogen_bonds_accepted": 0, "angle_from_the_leaving_atom": 91}, {"atoms": "Zr6–O8", "group": "OH", "length_ang": 2.041, "bond_order": 0.75, "charge": -0.87, "hydrogen_bonds_accepted": 1, "angle_from_the_leaving_atom": 97}, {"atoms": "Zr6–O9", "group": "OH", "length_ang": 1.985, "bond_order": 0.91, "charge": -0.84, "hydrogen_bonds_accepted": 0, "angle_from_the_leaving_atom": 110}, {"atoms": "Zr6–F11", "group": "F", "length_ang": 2.995, "bond_order": 0.07, "charge": -0.69, "hydrogen_bonds_accepted": 3, "angle_from_the_leaving_atom": 82}, {"atoms": "Zr6–O15", "group": "OH₂", "length_ang": 2.294, "bond_order": 0.32, "charge": -0.74, "hydrogen_bonds_accepted": 0, "angle_from_the_leaving_atom": 135}]}, {"point": "intermediate 1", "what": "an intermediate with the bond whole, and a new group other than water on the metal", "molecules": "Zr₂H₁₃O₁₀F + F⁻ + NH₄⁺", "free_energy_at_25_C_kJ_per_mol": {"ωB97M-V": -120.0, "PBE0-D3(BJ)": -93.5, "r²SCAN-D4": -117.1, "LC-ωPBE-D3(BJ)": -117.3, "ωB97M-V in C-PCM": -171.2}, "energy_without_thermal_terms_by_ωB97M-V_kJ_per_mol": -198.3, "centre": "Zr6", "centre's_charge": 1.73, "centre's_neighbours": [{"atoms": "Zr6–O5", "group": "O(Zr), which leaves", "length_ang": 1.945, "bond_order": 1.01, "charge": -0.82, "hydrogen_bonds_accepted": 0}, {"atoms": "Zr6–O7", "group": "OH", "length_ang": 2.057, "bond_order": 0.71, "charge": -0.86, "hydrogen_bonds_accepted": 1, "angle_from_the_leaving_atom": 97}, {"atoms": "Zr6–O8", "group": "OH", "length_ang": 2.073, "bond_order": 0.65, "charge": -0.87, "hydrogen_bonds_accepted": 1, "angle_from_the_leaving_atom": 95}, {"atoms": "Zr6–O9", "group": "OH₂", "length_ang": 2.272, "bond_order": 0.35, "charge": -0.75, "hydrogen_bonds_accepted": 0, "angle_from_the_leaving_atom": 97}, {"atoms": "Zr6–F10", "group": "F", "length_ang": 2.022, "bond_order": 0.62, "charge": -0.61, "hydrogen_bonds_accepted": 0, "angle_from_the_leaving_atom": 103}, {"atoms": "Zr6–O13", "group": "OH₂", "length_ang": 2.411, "bond_order": 0.23, "charge": -0.72, "hydrogen_bonds_accepted": 0, "angle_from_the_leaving_atom": 176}]}, {"point": "saddle 2", "what": "Between the two ends of its descents, Zr6–F11 forms and Zr6–O9 breaks.", "unstable_mode_per_cm": "99i", "that_mode_mostly_changes": ["Zr6–F11"], "free_energy_at_25_C_kJ_per_mol": {"ωB97M-V": -86.9, "PBE0-D3(BJ)": -55.6, "r²SCAN-D4": -85.2, "LC-ωPBE-D3(BJ)": -79.8, "ωB97M-V in C-PCM": -137.5}, "energy_without_thermal_terms_by_ωB97M-V_kJ_per_mol": -178.0, "centre": "Zr6", "centre's_charge": 1.72, "centre's_neighbours": [{"atoms": "Zr6–O5", "group": "O(Zr), which leaves", "length_ang": 1.952, "bond_order": 0.99, "charge": -0.82, "hydrogen_bonds_accepted": 0}, {"atoms": "Zr6–O7", "group": "OH", "length_ang": 2.052, "bond_order": 0.74, "charge": -0.84, "hydrogen_bonds_accepted": 1, "angle_from_the_leaving_atom": 89}, {"atoms": "Zr6–O8", "group": "OH", "length_ang": 2.077, "bond_order": 0.64, "charge": -0.87, "hydrogen_bonds_accepted": 1, "angle_from_the_leaving_atom": 92}, {"atoms": "Zr6–O9", "group": "OH₂", "length_ang": 2.379, "bond_order": 0.27, "charge": -0.75, "hydrogen_bonds_accepted": 0, "angle_from_the_leaving_atom": 127}, {"atoms": "Zr6–F10", "group": "F", "length_ang": 2.02, "bond_order": 0.62, "charge": -0.61, "hydrogen_bonds_accepted": 0, "angle_from_the_leaving_atom": 101}, {"atoms": "Zr6–F11", "group": "F", "length_ang": 2.825, "bond_order": 0.11, "charge": -0.69, "hydrogen_bonds_accepted": 2, "angle_from_the_leaving_atom": 73}, {"atoms": "Zr6–O13", "group": "OH₂", "length_ang": 2.455, "bond_order": 0.22, "charge": -0.72, "hydrogen_bonds_accepted": 0, "angle_from_the_leaving_atom": 164}]}, {"point": "intermediate 2", "what": "an intermediate with the bond whole, and a new group other than water on the metal", "molecules": "Zr₂H₁₁O₉F₂⁻ + NH₄⁺ + H₂O", "free_energy_at_25_C_kJ_per_mol": {"ωB97M-V": -153.1, "PBE0-D3(BJ)": -121.7, "r²SCAN-D4": -147.2, "LC-ωPBE-D3(BJ)": -147.4, "ωB97M-V in C-PCM": -212.9}, "energy_without_thermal_terms_by_ωB97M-V_kJ_per_mol": -239.4, "centre": "Zr6", "centre's_charge": 1.74, "centre's_neighbours": [{"atoms": "Zr6–O5", "group": "O(Zr), which leaves", "length_ang": 1.977, "bond_order": 0.88, "charge": -0.86, "hydrogen_bonds_accepted": 0}, {"atoms": "Zr6–O8", "group": "OH", "length_ang": 2.099, "bond_order": 0.61, "charge": -0.88, "hydrogen_bonds_accepted": 1, "angle_from_the_leaving_atom": 91}, {"atoms": "Zr6–O9", "group": "OH₂", "length_ang": 2.348, "bond_order": 0.28, "charge": -0.74, "hydrogen_bonds_accepted": 0, "angle_from_the_leaving_atom": 84}, {"atoms": "Zr6–F10", "group": "F", "length_ang": 2.057, "bond_order": 0.56, "charge": -0.65, "hydrogen_bonds_accepted": 0, "angle_from_the_leaving_atom": 166}, {"atoms": "Zr6–F11", "group": "F", "length_ang": 2.078, "bond_order": 0.51, "charge": -0.62, "hydrogen_bonds_accepted": 1, "angle_from_the_leaving_atom": 90}, {"atoms": "Zr6–O13", "group": "OH", "length_ang": 2.053, "bond_order": 0.72, "charge": -0.86, "hydrogen_bonds_accepted": 1, "angle_from_the_leaving_atom": 94}]}, {"point": "saddle 3", "what": "Between the two ends of its descents, H22 moves from O15 to O5 and H32 moves from O8 to O15.", "unstable_mode_per_cm": "421i", "that_mode_mostly_changes": ["O15–H22", "O5–H22"], "free_energy_at_25_C_kJ_per_mol": {"ωB97M-V": -119.7, "PBE0-D3(BJ)": -93.8, "r²SCAN-D4": -121.7, "LC-ωPBE-D3(BJ)": -118.5, "ωB97M-V in C-PCM": -170.5}, "energy_without_thermal_terms_by_ωB97M-V_kJ_per_mol": -199.4, "centre": "Zr6", "centre's_charge": 1.81, "centre's_neighbours": [{"atoms": "Zr6–O5", "group": "OH(Zr), which leaves", "length_ang": 2.086, "bond_order": 0.6, "charge": -0.85, "hydrogen_bonds_accepted": 0}, {"atoms": "Zr6–O7", "group": "OH", "length_ang": 2.062, "bond_order": 0.68, "charge": -0.85, "hydrogen_bonds_accepted": 1, "angle_from_the_leaving_atom": 100}, {"atoms": "Zr6–O8", "group": "OH₂", "length_ang": 2.296, "bond_order": 0.34, "charge": -0.75, "hydrogen_bonds_accepted": 0, "angle_from_the_leaving_atom": 80}, {"atoms": "Zr6–O9", "group": "OH", "length_ang": 2.077, "bond_order": 0.65, "charge": -0.87, "hydrogen_bonds_accepted": 1, "angle_from_the_leaving_atom": 86}, {"atoms": "Zr6–F10", "group": "F", "length_ang": 2.014, "bond_order": 0.65, "charge": -0.6, "hydrogen_bonds_accepted": 0, "angle_from_the_leaving_atom": 161}, {"atoms": "Zr6–F11", "group": "F", "length_ang": 2.06, "bond_order": 0.55, "charge": -0.62, "hydrogen_bonds_accepted": 1, "angle_from_the_leaving_atom": 88}], "other_changing_bonds": [{"atoms": "O5–H22", "length_ang": 1.119, "bond_order": 0.51}, {"atoms": "O8–H32", "length_ang": 1.037, "bond_order": 0.63}, {"atoms": "O15–H22", "length_ang": 1.338, "bond_order": 0.33}, {"atoms": "O15–H32", "length_ang": 1.509, "bond_order": 0.21}]}, {"point": "intermediate 3", "what": "an intermediate with the bond whole, and a new group other than water on the metal", "molecules": "Zr₂H₁₁O₉F₂⁻ + NH₄⁺ + H₂O", "free_energy_at_25_C_kJ_per_mol": {"ωB97M-V": -154.5, "PBE0-D3(BJ)": -122.1, "r²SCAN-D4": -146.7, "LC-ωPBE-D3(BJ)": -152.4, "ωB97M-V in C-PCM": -204.4}, "energy_without_thermal_terms_by_ωB97M-V_kJ_per_mol": -241.6, "centre": "Zr6", "centre's_charge": 1.78, "centre's_neighbours": [{"atoms": "Zr6–O5", "group": "OH(Zr), which leaves", "length_ang": 2.213, "bond_order": 0.41, "charge": -0.83, "hydrogen_bonds_accepted": 0}, {"atoms": "Zr6–O7", "group": "OH", "length_ang": 2.138, "bond_order": 0.53, "charge": -0.85, "hydrogen_bonds_accepted": 2, "angle_from_the_leaving_atom": 85}, {"atoms": "Zr6–O8", "group": "OH", "length_ang": 2.131, "bond_order": 0.54, "charge": -0.86, "hydrogen_bonds_accepted": 2, "angle_from_the_leaving_atom": 81}, {"atoms": "Zr6–O9", "group": "OH", "length_ang": 2.017, "bond_order": 0.83, "charge": -0.87, "hydrogen_bonds_accepted": 0, "angle_from_the_leaving_atom": 171}, {"atoms": "Zr6–F10", "group": "F", "length_ang": 2.034, "bond_order": 0.59, "charge": -0.62, "hydrogen_bonds_accepted": 0, "angle_from_the_leaving_atom": 82}, {"atoms": "Zr6–F11", "group": "F", "length_ang": 2.029, "bond_order": 0.62, "charge": -0.62, "hydrogen_bonds_accepted": 0, "angle_from_the_leaving_atom": 96}]}, {"point": "saddle 4", "what": "Between the two ends of its descents, Zr6–O5 breaks.", "unstable_mode_per_cm": "109i", "that_mode_mostly_changes": ["O5–Zr6"], "free_energy_at_25_C_kJ_per_mol": {"ωB97M-V": -106.8, "PBE0-D3(BJ)": -81.5, "r²SCAN-D4": -103.6, "LC-ωPBE-D3(BJ)": -104.9, "ωB97M-V in C-PCM": -149.9}, "energy_without_thermal_terms_by_ωB97M-V_kJ_per_mol": -183.6, "centre": "Zr6", "centre's_charge": 1.84, "centre's_neighbours": [{"atoms": "Zr6–O5", "group": "OH(Zr), which leaves", "length_ang": 3.286, "bond_order": 0.05, "charge": -0.85, "hydrogen_bonds_accepted": 1}, {"atoms": "Zr6–O7", "group": "OH", "length_ang": 2.066, "bond_order": 0.67, "charge": -0.87, "hydrogen_bonds_accepted": 1, "angle_from_the_leaving_atom": 83}, {"atoms": "Zr6–O8", "group": "OH", "length_ang": 2.078, "bond_order": 0.64, "charge": -0.87, "hydrogen_bonds_accepted": 1, "angle_from_the_leaving_atom": 72}, {"atoms": "Zr6–O9", "group": "OH", "length_ang": 1.977, "bond_order": 0.92, "charge": -0.84, "hydrogen_bonds_accepted": 0, "angle_from_the_leaving_atom": 169}, {"atoms": "Zr6–F10", "group": "F", "length_ang": 2.012, "bond_order": 0.63, "charge": -0.61, "hydrogen_bonds_accepted": 0, "angle_from_the_leaving_atom": 67}, {"atoms": "Zr6–F11", "group": "F", "length_ang": 2.042, "bond_order": 0.57, "charge": -0.6, "hydrogen_bonds_accepted": 1, "angle_from_the_leaving_atom": 81}], "other_imaginary_modes_counted_as_real_per_cm": ["8i"]}, {"point": "the products' complex", "molecules": "ZrH₈O₆ + ZrH₅O₄F₂⁻ + NH₄⁺", "free_energy_at_25_C_kJ_per_mol": {"ωB97M-V": -132.0, "PBE0-D3(BJ)": -101.8, "r²SCAN-D4": -125.9, "LC-ωPBE-D3(BJ)": -130.6, "ωB97M-V in C-PCM": -185.2}, "energy_without_thermal_terms_by_ωB97M-V_kJ_per_mol": -209.4, "centre": "Zr6", "centre's_charge": 1.79, "centre's_neighbours": [{"atoms": "Zr6–O5", "group": "OH(Zr), which leaves", "length_ang": 4.3, "bond_order": 0, "charge": -0.86, "hydrogen_bonds_accepted": 1}, {"atoms": "Zr6–O7", "group": "OH", "length_ang": 2.086, "bond_order": 0.62, "charge": -0.86, "hydrogen_bonds_accepted": 1}, {"atoms": "Zr6–O8", "group": "OH", "length_ang": 2.124, "bond_order": 0.55, "charge": -0.85, "hydrogen_bonds_accepted": 2}, {"atoms": "Zr6–O9", "group": "OH", "length_ang": 2.023, "bond_order": 0.81, "charge": -0.89, "hydrogen_bonds_accepted": 0}, {"atoms": "Zr6–F10", "group": "F", "length_ang": 2.024, "bond_order": 0.62, "charge": -0.61, "hydrogen_bonds_accepted": 0}, {"atoms": "Zr6–F11", "group": "F", "length_ang": 2.029, "bond_order": 0.6, "charge": -0.62, "hydrogen_bonds_accepted": 0}, {"atoms": "Zr6–O15", "group": "OH₂", "length_ang": 2.298, "bond_order": 0.32, "charge": -0.74, "hydrogen_bonds_accepted": 0}]}], "barrier": {"at_25_C_kJ_per_mol": {"ωB97M-V": 47.7, "PBE0-D3(BJ)": 40.6, "r²SCAN-D4": 43.6, "LC-ωPBE-D3(BJ)": 47.5, "ωB97M-V in C-PCM": 63.1}, "range_over_the_methods_kJ_per_mol": 22.5, "that_range_as_percent_of_ωB97M-V's_barrier": 47, "by_ωB97M-V_it_runs": "from intermediate 3 to saddle 4", "its_parts_by_ωB97M-V_kJ_per_mol": {"energy_in_a_vacuum": 42.2, "the_continuum": 15.8, "zero_point_energy": -6.1, "thermal_enthalpy": 0.8, "minus_T_times_entropy": -5.0}, "the_same_rise_by_the_structures'_B3LYP-D4_kJ_per_mol": 47.7}, "rates": [{"celsius": 25, "barrier_by_ωB97M-V_kJ_per_mol": 47.7, "log10_of_the_rate_per_second_with_1_mol_per_L_of_etchant_with_its_parts_together": {"ωB97M-V": 4.4, "PBE0-D3(BJ)": 5.7, "r²SCAN-D4": 5.2, "LC-ωPBE-D3(BJ)": 4.5, "ωB97M-V in C-PCM": 1.7}}, {"celsius": 80, "barrier_by_ωB97M-V_kJ_per_mol": 47.2, "log10_of_the_rate_per_second_with_1_mol_per_L_of_etchant_with_its_parts_together": {"ωB97M-V": 5.9, "PBE0-D3(BJ)": 6.9, "r²SCAN-D4": 6.4, "LC-ωPBE-D3(BJ)": 5.9, "ωB97M-V in C-PCM": 3.6}}], "another_path": {"mechanism": "binding first: the metal takes a new group, beside its waters or in place of one, and the bond breaks afterwards", "points": ["the reactants' complex", {"point": "saddle 5", "what": "Between the two ends of its descents, Zr6–F11 forms.", "unstable_mode_per_cm": "113i", "that_mode_mostly_changes": ["Zr6–F11"], "free_energy_at_25_C_kJ_per_mol": {"ωB97M-V": -52.4, "PBE0-D3(BJ)": -32.3, "r²SCAN-D4": -52.7, "LC-ωPBE-D3(BJ)": -51.5, "ωB97M-V in C-PCM": -80.3}, "energy_without_thermal_terms_by_ωB97M-V_kJ_per_mol": -139.5, "centre": "Zr6", "centre's_charge": 1.82, "centre's_neighbours": [{"atoms": "Zr6–O5", "group": "OH(Zr), which leaves", "length_ang": 2.124, "bond_order": 0.54, "charge": -0.83, "hydrogen_bonds_accepted": 0}, {"atoms": "Zr6–O7", "group": "OH", "length_ang": 2.036, "bond_order": 0.74, "charge": -0.82, "hydrogen_bonds_accepted": 1, "angle_from_the_leaving_atom": 91}, {"atoms": "Zr6–O8", "group": "OH₂", "length_ang": 2.285, "bond_order": 0.34, "charge": -0.74, "hydrogen_bonds_accepted": 0, "angle_from_the_leaving_atom": 81}, {"atoms": "Zr6–O9", "group": "OH", "length_ang": 1.991, "bond_order": 0.9, "charge": -0.85, "hydrogen_bonds_accepted": 0, "angle_from_the_leaving_atom": 117}, {"atoms": "Zr6–F11", "group": "F", "length_ang": 3.104, "bond_order": 0.06, "charge": -0.69, "hydrogen_bonds_accepted": 3, "angle_from_the_leaving_atom": 74}, {"atoms": "Zr6–O15", "group": "OH", "length_ang": 1.986, "bond_order": 0.9, "charge": -0.88, "hydrogen_bonds_accepted": 0, "angle_from_the_leaving_atom": 131}]}, {"point": "intermediate 4", "what": "an intermediate with the bond whole, and a new group other than water on the metal", "molecules": "Zr₂H₁₃O₁₀F + F⁻ + NH₄⁺", "free_energy_at_25_C_kJ_per_mol": {"ωB97M-V": -122.0, "PBE0-D3(BJ)": -91.5, "r²SCAN-D4": -115.8, "LC-ωPBE-D3(BJ)": -119.4, "ωB97M-V in C-PCM": -164.6}, "energy_without_thermal_terms_by_ωB97M-V_kJ_per_mol": -209.7, "centre": "Zr6", "centre's_charge": 1.77, "centre's_neighbours": [{"atoms": "Zr6–O5", "group": "OH(Zr), which leaves", "length_ang": 2.183, "bond_order": 0.46, "charge": -0.84, "hydrogen_bonds_accepted": 0}, {"atoms": "Zr6–O7", "group": "OH", "length_ang": 2.053, "bond_order": 0.7, "charge": -0.84, "hydrogen_bonds_accepted": 1, "angle_from_the_leaving_atom": 94}, {"atoms": "Zr6–O8", "group": "OH", "length_ang": 2.12, "bond_order": 0.56, "charge": -0.86, "hydrogen_bonds_accepted": 2, "angle_from_the_leaving_atom": 81}, {"atoms": "Zr6–O9", "group": "OH", "length_ang": 1.998, "bond_order": 0.89, "charge": -0.85, "hydrogen_bonds_accepted": 0, "angle_from_the_leaving_atom": 165}, {"atoms": "Zr6–F11", "group": "F", "length_ang": 2.03, "bond_order": 0.61, "charge": -0.62, "hydrogen_bonds_accepted": 0, "angle_from_the_leaving_atom": 89}, {"atoms": "Zr6–O15", "group": "OH₂", "length_ang": 2.312, "bond_order": 0.32, "charge": -0.75, "hydrogen_bonds_accepted": 0, "angle_from_the_leaving_atom": 82}]}, {"point": "saddle 6", "what": "Between the two ends of its descents, Zr6–F10 forms.", "unstable_mode_per_cm": "72i", "that_mode_mostly_changes": ["Zr6–F10"], "free_energy_at_25_C_kJ_per_mol": {"ωB97M-V": -97.8, "PBE0-D3(BJ)": -64.1, "r²SCAN-D4": -93.2, "LC-ωPBE-D3(BJ)": -92.1, "ωB97M-V in C-PCM": -150.3}, "energy_without_thermal_terms_by_ωB97M-V_kJ_per_mol": -191.6, "centre": "Zr6", "centre's_charge": 1.76, "centre's_neighbours": [{"atoms": "Zr6–O5", "group": "OH(Zr), which leaves", "length_ang": 2.188, "bond_order": 0.45, "charge": -0.83, "hydrogen_bonds_accepted": 0}, {"atoms": "Zr6–O7", "group": "OH₂", "length_ang": 2.383, "bond_order": 0.27, "charge": -0.74, "hydrogen_bonds_accepted": 0, "angle_from_the_leaving_atom": 117}, {"atoms": "Zr6–O8", "group": "OH", "length_ang": 2.062, "bond_order": 0.71, "charge": -0.82, "hydrogen_bonds_accepted": 1, "angle_from_the_leaving_atom": 80}, {"atoms": "Zr6–O9", "group": "OH", "length_ang": 2.021, "bond_order": 0.82, "charge": -0.88, "hydrogen_bonds_accepted": 0, "angle_from_the_leaving_atom": 95}, {"atoms": "Zr6–F10", "group": "F", "length_ang": 2.817, "bond_order": 0.11, "charge": -0.72, "hydrogen_bonds_accepted": 3, "angle_from_the_leaving_atom": 62}, {"atoms": "Zr6–F11", "group": "F", "length_ang": 2.015, "bond_order": 0.64, "charge": -0.6, "hydrogen_bonds_accepted": 0, "angle_from_the_leaving_atom": 160}, {"atoms": "Zr6–O15", "group": "OH", "length_ang": 2.121, "bond_order": 0.55, "charge": -0.86, "hydrogen_bonds_accepted": 2, "angle_from_the_leaving_atom": 83}]}, "intermediate 3", "saddle 4", "the products' complex"], "barrier_at_25_C_kJ_per_mol": {"ωB97M-V": 47.7, "PBE0-D3(BJ)": 40.6, "r²SCAN-D4": 43.6, "LC-ωPBE-D3(BJ)": 47.5, "ωB97M-V in C-PCM": 63.1}}, "net_reaction": {"about": "That bond's reaction with the neutral reagent, between separate molecules in the continuum with no explicit water, each at 1 mol/L but for water, which is pure. Against eight measured equilibria, ωB97M-V's net reactions are 28 kJ/mol (109%) too favourable for the four in which HF replaces a borate's OH, and 6 (47%) off on average for the rest. Against the NBS tables (Wagman et al., J. Phys. Chem. Ref. Data 11, Suppl. 2, 1982), ωB97M-V in SMD hydrates a lone HF 14 kJ/mol (43%) too weakly, and a water 4 kJ/mol (16%) too strongly, which by itself makes the side with HF too high.", "smiles": "F + [OH][Zr]([OH])([OH])[O][Zr]([OH])([OH])[OH] >> [OH][Zr]([OH])([OH])[F] + [OH][Zr]([OH])([OH])[OH]", "free_energy_at_25_C_kJ_per_mol": {"ωB97M-V": -51.7, "PBE0-D3(BJ)": -47.3, "r²SCAN-D4": -50.2, "LC-ωPBE-D3(BJ)": -54.2, "CCSD(T)": -39.8, "ωB97M-V in C-PCM": -50.4}, "energy_without_thermal_terms_by_ωB97M-V_kJ_per_mol": -27.8}, "other_saddles_or_held_points": {"about": "These are the structures' own B3LYP-D4 energies, with no thermal terms, above the reactants' complex. None is on the paths above.", "list": [{"between": ["the products' complex", "an intermediate with the bond whole, and a new group other than water on the metal"], "is_a_saddle": true, "energy_kJ_per_mol": -6.5, "changing_bonds_ang": ["O–Zr 3.28"]}, {"between": ["intermediate 3", "an intermediate with the bond whole, and a new group other than water on the metal"], "is_a_saddle": true, "energy_kJ_per_mol": -5.3, "changing_bonds_ang": ["O–H 1.25", "O–H 1.40", "O–H 1.18", "O–H 1.08"]}, {"between": ["intermediate 3", "intermediate 1"], "is_a_saddle": true, "energy_kJ_per_mol": 19.3, "changing_bonds_ang": ["O–H 1.09", "Zr–F 3.02", "F–H 1.29"]}, {"between": ["intermediate 4", "intermediate 1"], "is_a_saddle": true, "energy_kJ_per_mol": 29.6, "changing_bonds_ang": ["O–H 1.08", "O–H 1.41", "O–H 1.43", "O–H 1.07"]}]}, "starts_in_the_search": 9056, "series": ["M(OH)₃–OM(OH)₃, in which what changes is the element M", "Zr(OH)₃–OZr(OH)₃ with each etchant"], "structures_ang": {"the separate cluster": ["O -2.193 0.197 0.410", "Zr -0.830 1.626 0.613", "O -0.705 2.315 2.484", "O -1.152 3.175 -0.607", "O 0.803 0.642 0.095", "Zr 1.154 -1.198 -0.498", "O -0.678 -2.026 -0.481", "O 2.355 -2.143 0.782", "O 2.017 -1.304 -2.283", "H -1.859 -0.671 0.086", "H -0.730 1.782 3.292", "H -1.416 3.128 -1.537", "H -1.011 -2.685 -1.108", "H 2.250 -2.194 1.743", "H 1.997 -0.644 -2.992"], "the reactants' complex": ["O -1.976 2.048 -0.282", "Zr -0.807 0.615 1.027", "O -2.460 0.271 2.086", "O 0.939 1.555 -0.221", "O -0.857 -0.874 -0.271", "Zr 0.313 -1.624 -1.682", "O -0.464 0.071 -3.016", "O 1.017 -3.231 -0.657", "O -0.271 -2.735 -3.270", "F -0.381 2.465 -2.257", "F -2.209 4.096 1.158", "N 1.371 -2.732 2.025", "O -0.545 2.600 2.206", "O 0.645 -0.096 2.263", "O 2.041 -0.535 -1.632", "H -2.164 2.922 0.204", "H -2.898 0.710 2.827", "H 1.500 0.844 -0.625", "H -0.426 1.052 -2.749", "H 1.333 -4.075 -1.010", "H -0.998 -2.506 -3.866", "H -0.302 0.023 -3.969", "H 1.114 -1.715 2.158", "H 1.260 -2.990 1.008", "H 2.341 -2.886 2.317", "H 2.864 -0.936 -1.315", "H 0.341 2.994 2.200", "H -1.195 3.316 1.851", "H 1.032 0.363 3.022", "H 0.555 2.024 -1.015", "H 0.757 -3.319 2.599", "H -1.470 2.285 -1.113"], "saddle 1": ["O -1.835 2.445 -0.678", "Zr -1.003 1.440 1.275", "O -2.893 1.265 1.968", "O 1.018 1.748 0.121", "O -1.060 -0.227 0.074", "Zr -0.472 -1.581 -1.134", "O -0.065 -0.063 -2.729", "O -0.085 -3.015 0.267", "O -2.038 -2.379 -2.058", "F 0.136 2.363 -2.282", "F 2.210 -0.505 -0.344", "N 1.598 -1.576 2.044", "O -0.740 3.361 1.869", "O 0.040 0.561 2.802", "O 1.554 -2.201 -2.015", "H -1.130 2.488 -1.395", "H -3.487 0.524 1.786", "H 1.502 0.887 -0.033", "H 0.484 -0.293 -3.494", "H 0.287 -3.879 0.036", "H -2.950 -2.056 -2.026", "H 0.029 0.948 -2.569", "H 1.025 -0.805 2.474", "H 0.960 -2.294 1.645", "H 2.094 -1.168 1.221", "H 1.831 -3.105 -1.794", "H -2.149 3.354 -0.550", "H -0.397 4.170 1.470", "H 0.373 1.077 3.550", "H 0.825 2.080 -0.794", "H 2.247 -1.984 2.720", "H 2.093 -1.578 -1.425"], "intermediate 1": ["O -2.463 -0.334 -2.939", "Zr -1.433 0.698 -1.536", "O -2.504 2.433 -1.689", "O 0.151 1.322 -2.708", "O -0.388 -0.841 -0.726", "Zr 0.820 -1.542 0.627", "O 2.564 -1.292 -0.434", "O 0.914 0.215 1.722", "O -0.765 -2.050 2.174", "F 0.692 -3.545 0.377", "F -2.534 -0.369 2.410", "N 2.531 1.298 -1.386", "O 2.254 -2.311 2.407", "O -0.490 1.855 0.260", "O -3.025 0.146 0.036", "H -3.232 -0.010 -3.427", "H -2.776 3.108 -1.055", "H 0.050 2.071 -3.313", "H 3.420 -1.614 -0.116", "H 0.847 0.287 2.683", "H -1.523 -1.356 2.304", "H -3.819 0.702 0.023", "H 2.493 1.947 -0.594", "H 2.640 0.313 -1.024", "H 1.625 1.360 -1.936", "H 2.889 -1.668 2.763", "H -1.178 -2.924 2.111", "H 2.764 -3.123 2.254", "H -1.061 2.441 0.778", "H 0.034 1.288 0.912", "H 3.325 1.547 -1.982", "H -2.821 -0.053 1.021"], "saddle 2": ["O -2.392 -0.374 -3.116", "Zr -1.343 0.763 -1.805", "O -2.304 2.513 -2.232", "O 0.345 1.101 -2.948", "O -0.500 -0.700 -0.695", "Zr 0.358 -1.372 0.925", "O 2.075 -1.648 -0.163", "O 0.731 0.553 1.611", "O -0.591 -1.545 3.100", "F -0.278 -3.289 0.933", "F -2.385 -1.078 1.532", "N 2.606 0.721 -1.472", "O 1.996 -2.101 2.602", "O -0.352 2.111 -0.158", "O -3.003 0.558 -0.225", "H -2.292 -1.331 -3.212", "H -2.566 3.283 -1.713", "H 0.391 1.846 -3.565", "H 2.880 -2.047 0.195", "H 0.811 0.840 2.530", "H -0.357 -0.826 3.707", "H -3.397 1.353 0.162", "H 2.696 1.466 -0.774", "H 2.470 -0.201 -0.978", "H 1.762 0.913 -2.085", "H 2.711 -2.714 2.368", "H -1.505 -1.327 2.735", "H 1.589 -2.472 3.402", "H 0.065 1.587 0.601", "H -0.898 2.803 0.240", "H 3.457 0.696 -2.041", "H -2.780 -0.084 0.537"], "intermediate 2": ["O -1.970 1.544 0.615", "Zr -0.321 1.543 -0.636", "O -0.091 3.541 -0.965", "O -1.351 1.000 -2.329", "O 0.194 -0.340 -0.255", "Zr 0.253 -1.713 1.168", "O 3.388 -0.505 -0.761", "O 1.034 -0.321 2.530", "O -1.845 -0.833 1.747", "F -0.155 -2.972 2.743", "F -0.917 -2.962 -0.011", "N -2.442 -1.500 -1.814", "O 2.062 -2.476 0.568", "O 1.771 1.445 -1.630", "O 0.947 1.941 1.277", "H -2.139 2.267 1.235", "H 0.612 4.201 -0.970", "H -1.872 1.611 -2.870", "H 3.899 -0.924 -1.469", "H 0.841 -0.334 3.477", "H -2.069 -0.793 2.689", "H 0.993 1.111 1.865", "H -2.587 -2.040 -2.673", "H -1.823 -2.034 -1.165", "H -2.024 -0.558 -2.049", "H 2.617 -3.041 1.125", "H -1.962 0.102 1.383", "H 2.927 -1.252 -0.290", "H 2.303 2.252 -1.700", "H 2.382 0.714 -1.322", "H -3.351 -1.358 -1.361", "H 0.696 2.684 1.846"], "saddle 3": ["O -1.982 1.543 -1.209", "Zr -0.442 0.358 -1.829", "O -1.590 -1.542 -1.227", "O 1.244 -1.212 -2.126", "O 0.267 0.232 0.156", "Zr 0.685 -1.273 1.538", "O -0.628 -2.724 0.888", "O 1.972 0.425 2.395", "O 2.170 -1.891 0.223", "F 1.495 -2.252 3.100", "F -0.862 -0.545 2.688", "N -1.806 1.895 1.568", "O -1.120 -0.181 -3.659", "O 0.821 1.794 -2.438", "O 0.879 2.353 1.211", "H -2.755 1.762 -1.748", "H -1.275 -2.068 -0.425", "H 1.942 -1.017 -2.770", "H 1.712 1.733 -2.805", "H 2.054 0.512 3.357", "H -0.280 -3.579 0.591", "H 0.552 1.247 0.534", "H -1.700 0.980 2.039", "H -2.490 2.478 2.058", "H -2.078 1.752 0.568", "H -1.533 -0.991 -3.984", "H 2.659 -2.723 0.293", "H 1.393 2.945 0.644", "H 1.694 -1.507 -1.269", "H -1.787 -2.181 -1.928", "H -0.857 2.341 1.553", "H 1.646 1.332 2.013"], "intermediate 3": ["O -2.795 1.051 0.521", "Zr -1.310 1.365 -0.841", "O -2.257 1.077 -2.593", "O -0.996 -0.898 -0.951", "O 0.182 1.159 0.722", "Zr 1.873 -0.152 1.286", "O 2.259 -0.245 -0.815", "O 0.341 -1.628 1.163", "O 3.186 -1.578 1.842", "F 1.307 0.394 3.162", "F 3.263 1.324 1.365", "N -1.818 -0.587 2.545", "O 0.657 1.383 -2.024", "O -1.319 3.369 -0.836", "O 0.982 -1.898 -2.537", "H -3.706 0.833 0.273", "H -2.305 0.281 -3.139", "H -0.434 -1.237 -1.691", "H 3.179 -0.106 -1.082", "H 0.547 -2.570 1.243", "H -0.533 -1.256 -0.129", "H -0.045 1.729 1.474", "H -1.471 -0.026 3.329", "H -1.006 -1.083 2.091", "H -2.262 0.044 1.828", "H 0.590 1.115 -2.953", "H 3.093 -2.521 2.027", "H 1.553 -1.343 -1.939", "H 1.353 0.775 -1.595", "H -0.720 4.023 -1.219", "H -2.503 -1.264 2.894", "H 1.116 -1.530 -3.423"], "saddle 4": ["O -3.614 -0.045 -0.441", "Zr -1.687 0.380 -0.868", "O -1.823 -0.113 -2.880", "O -0.980 -1.799 -0.779", "O -1.086 0.296 1.118", "Zr 1.735 -1.167 1.956", "O 2.189 -0.833 -0.032", "O 0.433 -2.613 1.227", "O 3.224 -2.197 2.749", "F 0.502 -0.915 3.525", "F 2.292 0.781 2.214", "N 0.168 2.509 1.966", "O 0.547 0.856 -1.189", "O -1.901 2.375 -1.099", "O 0.443 0.930 -3.931", "H -4.013 -0.110 0.437", "H -1.920 -1.019 -3.207", "H -0.649 -2.230 -1.580", "H 2.145 -1.599 -0.624", "H -0.122 -3.103 1.851", "H -0.425 -2.141 0.002", "H -1.316 -0.366 1.782", "H 0.200 3.207 1.216", "H 1.116 2.130 2.141", "H -0.431 1.677 1.670", "H 0.752 0.908 -2.152", "H 3.890 -2.715 2.273", "H -0.425 0.508 -3.687", "H 1.207 0.223 -0.768", "H -1.186 2.995 -1.294", "H -0.201 2.945 2.817", "H 0.934 0.245 -4.410"], "the products' complex": ["O -3.745 -0.711 -1.018", "Zr -2.203 0.515 -0.620", "O -1.391 0.673 -2.537", "O -0.899 -1.403 -0.673", "O -2.066 0.119 1.435", "Zr 2.113 -0.776 1.906", "O 1.391 1.161 1.633", "O 1.631 -1.175 -0.124", "O 4.073 -0.555 1.454", "F 2.485 -0.374 3.854", "F 2.152 -2.761 2.324", "N 1.344 0.404 -2.416", "O -0.376 1.788 -0.094", "O -3.254 2.227 -0.574", "O -0.086 -1.170 2.442", "H -4.082 -1.009 -1.874", "H -1.637 1.443 -3.070", "H 0.082 -1.345 -0.422", "H 1.254 1.744 2.393", "H 0.037 2.366 -0.750", "H -1.263 -2.144 -0.165", "H -2.347 0.814 2.048", "H 0.296 0.523 -2.529", "H 1.531 -0.139 -1.535", "H 1.792 1.323 -2.355", "H 2.076 -1.942 -0.516", "H 4.464 -0.633 0.574", "H -0.876 -0.652 2.047", "H 0.339 1.543 0.599", "H -4.198 2.332 -0.755", "H 1.732 -0.099 -3.219", "H -0.370 -2.091 2.537"], "saddle 5": ["O -0.461 3.619 1.170", "Zr -0.636 1.626 1.042", "O -2.336 1.337 2.057", "O 1.243 1.686 -0.259", "O -0.751 -0.336 0.100", "Zr -0.445 -1.214 -1.810", "O -0.888 0.555 -2.716", "O -0.083 -3.057 -0.510", "O -1.957 -2.262 -2.569", "F -0.537 -2.327 1.792", "F 2.377 -0.473 -0.751", "N 1.948 -1.199 1.798", "O -1.768 2.149 -0.893", "O 0.625 1.138 2.574", "O 1.222 -1.615 -2.812", "H -0.297 -2.908 0.481", "H -2.904 1.958 2.534", "H 1.895 2.387 -0.117", "H -0.611 4.322 0.524", "H -0.475 -3.900 -0.786", "H -2.497 -1.937 -3.304", "H -0.362 0.972 -3.413", "H 2.739 -1.590 2.315", "H 1.115 -1.823 1.854", "H 1.644 -0.286 2.205", "H -0.772 -1.024 0.825", "H -1.753 3.078 -1.169", "H -1.465 1.598 -1.687", "H 0.277 1.012 3.469", "H 1.748 0.825 -0.480", "H 2.200 -1.030 0.792", "H 1.965 -1.282 -2.256"], "intermediate 4": ["O -2.815 0.709 -0.483", "Zr -1.061 1.558 -1.062", "O -1.553 2.042 -2.955", "O -0.507 -0.470 -2.037", "O 0.038 0.691 0.588", "Zr 1.829 -0.544 0.764", "O 2.676 0.177 -0.961", "O 0.540 -1.940 -0.176", "O 3.169 -1.949 1.235", "F -1.277 0.151 2.836", "F 2.697 0.921 1.869", "N -2.053 -1.602 0.928", "O 1.083 2.073 -1.709", "O -1.294 3.370 -0.241", "O 0.846 -1.122 2.775", "H -3.588 0.645 -1.061", "H -0.023 -0.608 2.939", "H 0.059 -0.441 -2.822", "H 3.611 0.428 -1.006", "H 0.862 -2.830 -0.379", "H -0.086 -1.131 -1.396", "H -0.512 0.669 1.415", "H -1.867 -1.088 1.819", "H -1.135 -1.895 0.523", "H -2.489 -0.903 0.288", "H 1.773 1.367 -1.478", "H 3.203 -2.788 1.711", "H -1.368 1.574 -3.781", "H 1.193 2.279 -2.650", "H -0.674 4.105 -0.143", "H -2.667 -2.406 1.077", "H 1.391 -1.039 3.571"], "saddle 6": ["O -1.765 0.670 1.177", "Zr 0.342 0.932 2.076", "O 2.229 1.064 2.725", "O 0.305 2.720 1.073", "O 0.840 -0.266 0.352", "Zr -0.003 -1.722 -1.047", "O 0.137 -1.207 -3.369", "O -0.414 -2.667 0.739", "O 1.750 -2.654 -1.430", "F 1.604 0.346 -2.085", "F -1.244 -3.118 -1.803", "N -0.258 2.186 -1.611", "O -0.016 -1.210 2.793", "O -0.581 1.426 3.787", "O -1.547 -0.278 -1.215", "H -1.794 0.319 0.226", "H 3.061 0.922 2.254", "H 1.035 3.347 1.180", "H 0.571 -1.892 -3.902", "H -0.994 -3.440 0.775", "H 0.827 -0.504 -3.196", "H 1.413 0.227 -0.276", "H 0.593 1.674 -1.942", "H -0.992 1.450 -1.560", "H -0.078 2.536 -0.640", "H -0.213 -1.869 2.037", "H 2.377 -2.543 -2.156", "H -2.381 1.416 1.233", "H -0.692 -1.340 3.474", "H -1.264 1.006 4.326", "H -0.523 2.945 -2.242", "H -2.326 -0.476 -1.755"]}, "run_times": ["search by a learned potential (OrbMol-v2) plus a model of solvation (32 atoms): 914 s on 32 vCPUs (AMD EPYC).", "convergence of saddles, with the descents to their ends, by B3LYP-D4 in C-PCM water, in PySCF, 15 runs (32 atoms): 795 to 1,926 s each on 16 vCPUs (AMD EPYC, Intel Xeon).", "relaxation of the lowest candidates by B3LYP-D4 in C-PCM water, in PySCF, 13 runs (32 atoms): 179 to 1,634 s each on 16 vCPUs (AMD EPYC, Intel Xeon).", "search by a learned potential (OrbMol-v2) plus a model of solvation, 5 runs (15 to 32 atoms): 187 to 2,338 s each on 16 vCPUs (AMD EPYC).", "vibrations by B3LYP-D4 in C-PCM water, in PySCF, 12 runs (32 atoms): 1,166 to 1,841 s each on 32 vCPUs (AMD EPYC, Intel Xeon).", "def2-TZVPD single points in PySCF, in four functionals in SMD water, and in ωB97M-V also in C-PCM and a vacuum, 24 runs (32 atoms): 1,000 to 1,763 s each on 8 vCPUs (AMD EPYC, Intel Xeon).", "relaxation of the lowest candidates by B3LYP-D4 in C-PCM water, in PySCF (15 atoms): 233 s on 8 vCPUs (AMD EPYC).", "vibrations by B3LYP-D4 in C-PCM water, in PySCF, 3 runs (15 to 17 atoms): 160 to 340 s each on 16 vCPUs (AMD EPYC).", "relaxation of the lowest candidates by B3LYP-D4 in C-PCM water, in PySCF, 6 runs (2 to 17 atoms): 12 to 290 s each on 4 vCPUs (AMD EPYC).", "def2-TZVPD single points in PySCF, in four functionals in SMD water, and in ωB97M-V also in C-PCM and a vacuum, 6 runs (2 to 17 atoms): 11 to 511 s each on 4 vCPUs (AMD EPYC).", "search by a learned potential (OrbMol-v2) plus a model of solvation, 3 runs (2 to 9 atoms): 11 to 240 s each on 4 vCPUs (AMD EPYC).", "vibrations by B3LYP-D4 in C-PCM water, in PySCF, 3 runs (2 to 9 atoms): 7 to 133 s each on 4 vCPUs (AMD EPYC)."]}